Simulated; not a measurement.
{"formula": "LaSbS2Br2", "space_group": "P2_1/c", "property": "point defect", "of": {"defect": "O on Br's site", "site": ["Br", "4e", 0.3419, 0.1801, 0.6647]}, "method": {"name": "r²SCAN+rVV10 supercell at one k-point, searched from several starting structures in PBEsol, corrected for its size, and set against HSE06's band edges", "program": "VASP 6.6.1, with our DFT code for the band edges and the permittivity, and pydefect 0.10.1 for the correction", "known_error": "Twenty-four acceptors' levels were 0.26 eV from measured ones on average, and mostly too deep; formation energies were 0.5 eV off for Schottky and Frenkel pairs, nearly all in halides, and a like calculation of neutral oxygen vacancies was 0.8 eV off."}, "notes": ["The remaining notes are on the crystal's structure and ground state.", "The gap in r²SCAN+rVV10 is typically 20 to 30% too narrow, by our tests."], "caution": "Some of these results are doubtful; see the notes after them.", "structure": {"cell": {"a": 8.796, "b": 9.226, "c": 17.235, "beta": 104.43}, "sites": [["La", "4e", 0.1125, 0.1307, 0.2354], ["La", "4e", 0.3775, 0.6239, 0.256], ["Sb", "4e", 0.2277, 0.6584, 0.9462], ["Sb", "4e", 0.2328, 0.0464, 0.9569], ["S", "4e", 0.0287, 0.6498, 0.4492], ["S", "4e", 0.1613, 0.6699, 0.8017], ["S", "4e", 0.1644, 0.0703, 0.8121], ["S", "4e", 0.4262, 0.6481, 0.4483], ["Br", "4e", 0.0532, 0.617, 0.1261], ["Br", "4e", 0.3375, 0.5668, 0.6573], ["Br", "4e", 0.3419, 0.1801, 0.6647], ["Br", "4e", 0.4223, 0.1208, 0.3685]], "relaxed_in": "r²SCAN+rVV10", "starting_structure": "a measured one from the Crystallography Open Database"}, "values": {"host_band_gap_eV": 2.99, "stable_charges": [1, -1], "transition_levels": [{"charges": "+1/-1", "above_valence_band_eV": 0.61, "below_conduction_band_eV": 2.38}], "formation_energy_with_fermi_level_at_valence_band_top_eV": {"+1": 1.42, "-1": 2.64}, "formation_energy_with_fermi_level_in_mid_gap_eV": 1.15, "growth_for_these_energies": {"favours_the_defect": "most", "chemical_potentials_from_elements_at_0_K_eV": {"O": -2.84, "Br": -1.08}, "in_equilibrium_with": ["Br₂ gas at 1000 K and 1 bar", "solid Sb₂S₃ from the Materials Project", "solid LaOBr from the Materials Project", "solid La₂SbS₅Br from the Materials Project"]}}, "ground_state": {"method": "r²SCAN+rVV10", "program": "our DFT code", "energy_above_hull_meV_per_atom": 0, "magnetic_order": "none"}, "notes_on_the_results": {"notes": ["Charges from +1 to −1 were calculated, in a supercell of 96 atoms whose images lie 12.7 Å apart. There, at one mean-value k-point, away from Γ, VASP relaxed eleven defect structures with PBEsol, and then, with r²SCAN+rVV10, the best at each charge that the defect held. A relaxation stops, often at its first step in the second functional, once it is predicted to gain under 4 meV more in the first or 8 meV in the second, and that gain is counted. One that runs out of steps may have up to 50 meV left. The size correction (after Kumagai and Oba) uses a static permittivity of 9.7 to 13.4 by axis. Of three sites it is on the one that is lowest at a charge of −1, by 0.37 and 0.50 eV in PBEsol. Its other charges were started only there, and on another site its levels may differ. Of the four sites that Br has, only three were calculated.", "Aligned by the mean electrostatic potential, HSE06's valence-band top lies 0.31 eV below r²SCAN+rVV10's, and its conduction-band bottom 0.23 eV above r²SCAN+rVV10's, whose gap is 2.46 eV with the supercell's settings. These values leave out spin–orbit coupling, which narrows the ground state's gap by 0.07 eV. Unless it is said below, a deep level stays put while those edges move, so its depth changes by that edge's shift.", "The level (+1/−1) takes more than one electron at once (negative U), and there the charge 0 lies 0.35 eV higher with its hole self-trapped (and its self-interaction taken out).", "At a charge of −1, it has 3 La at 2.27 to 2.44 Å, 1 S at 3.23 Å and 4 Br at 3.40 to 3.85 Å, where Br had 3 La at 3.09 to 3.19 Å, 3 S at 3.45 to 3.71 Å and 4 Br at 3.57 to 3.76 Å (of which 2 S are now 3.97 to 4.11 Å away), and lies 1.0 Å off the site, and one La atom has moved 0.8 Å towards the defect's site. At a charge of +1, it has 3 La at 2.27 to 2.49 Å, 2 S at 3.33 to 3.80 Å and 3 Br at 3.40 to 3.77 Å, where Br had 3 La at 3.09 to 3.19 Å, 3 S at 3.45 to 3.71 Å and 4 Br at 3.57 to 3.76 Å (of which 1 S is now 3.95 Å away and 1 Br is now 3.98 Å away), and lies 0.9 Å off the site, and one La atom has moved 1.0 Å towards the defect's site, and two S have formed a bond of 2.09 Å.", "The following capture's numbers are only for information, and aren't settled, since one of its two states is never stable. At a charge of 0 the defect can capture an electron from the conduction-band bottom, which frees 2.72 eV. The atoms then move, by 6.6 amu^½ Å in mass-weighted distance, and give 1.26 eV to phonons, so the emission peaks at 1.46 eV. Of that relaxation, 0.15 eV is the correction for the cell's size, mostly for the ions' polarisation beyond it. The motion and its forces are only those within the cell. By the forces that set off that motion, the phonons' mean energy is 27 meV, and so the Huang–Rhys factor is 46. That makes the band 0.44 eV wide at half its height in the cold, and 0.63 eV at 300 K. The two states' parabolas cross 0.42 eV up, which is the classical barrier to capture without light. Any error in HSE06's gap passes into these energies. This capture is at the level (0/−1), 0.26 eV above the valence-band top and 2.72 eV below the conduction-band bottom. That isn't among the levels above, since the state at a charge of 0 misses being stable by 0.35 eV where it comes nearest. In that state the hole traps itself. 51% of its orbital is on one O, with 38% on one Br nearby. The O's 3 bonds to La, of 2.27 to 2.44 Å, lengthen by between 0.11 and 0.15 Å. At one Br, the angle between its two bonds opens from 76° to 87°. Of the atoms that hold it, one Br and one O close from 3.18 to 2.59 Å.", "With the Fermi level at the valence-band top, the formation energy is 2.38 eV at a charge of 0. By these runs that charge is never stable.", "Br₂ and O₂ are taken as no richer than at 1000 K and 1 bar, and all else is at 0 K. With the Fermi level less than 0.35 eV below the conduction-band bottom its energy is below zero, so it would form until it had pushed the Fermi level back.", "Only the nearest neighbours are listed, so longer bonds may be left out. HSE06 often makes so wide a gap too narrow, by a few tenths of an eV or, in the widest, by over 2 eV, so levels may lie further from one edge or both than is given, and one just inside the true gap may be missed. The edges' error also passes into the formation energies of charged states, and of those with a shallow or localised carrier."]}, "run_times": {"this_property": ["Our DFT code, r²SCAN single point, 2 runs (48 atoms): 24 s (36 k-points) and 37 s (12 k-points) on 16 vCPUs.", "Our DFT code, r²SCAN single point with band energies, 2 runs (48 atoms, 12 k-points): 36 s (bands at 38 k-points) and 37 s (bands at 37 k-points) on 16 vCPUs (AMD EPYC).", "Our DFT code, HSE06 single point with band energies (48 atoms, 4 k-points, bands at 3 k-points): 15 min on 32 vCPUs (Intel Xeon).", "Our DFT code, r²SCAN single point with band energies (48 atoms, 16 k-points, bands at 4 k-points): 39 s on 16 vCPUs (Intel Xeon).", "Our DFT code, r²SCAN DFPT Γ-point phonons, permittivity and Born charges with their ground state (48 atoms, 12 k-points, further k-points of its own for the field's response): 15 min on 16 vCPUs (Intel Xeon).", "pydefect, finite-size charge corrections, 13 runs: 2 to 3 s each on 4 vCPUs (AMD EPYC), summing to 33 s.", "Its runs, timed or not, include those on the perfect crystal, and any on an element, but not those behind its hull of competing phases."]}}